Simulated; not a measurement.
{"formula": "TlCl", "space_group": "Pm-3m", "property": "the formation energy and the cohesive energy", "method": {"name": "the RPA on formation and cohesion, starting from the crystal as relaxed in r²SCAN+rVV10", "program": "VASP 6.6.1", "as_run": ["VASP calculated the energy by the RPA, with exact exchange, on r²SCAN's orbitals, for the structure that r²SCAN+rVV10 relaxed, and moved no atom."], "by_quantity": ["formation energy, cohesive energy: RPA"], "in_general": "Exact exchange plus correlation in the random-phase approximation (RPA), on r²SCAN's orbitals, for the relaxed crystal, its elements and most free atoms, without vibrations. It takes metals and magnets. In our tests it missed 41 measured formation enthalpies by 0.05 eV per atom on average, and r²SCAN by 0.07. Twelve light insulators' cohesive energies were 0.1 to 0.4 eV per atom below the measurements in Goldzak et al. (2022). VASP gives the exchange and correlation energies. In a second check, our DFT code repeats them for the crystal and most elements, but no free atom. Our own scripts combine and extrapolate runs with several cutoffs, k-meshes, boxes and frozen cores.", "caveats": ["The error is judged from the changes with the k-mesh and from tests against a second program. The cohesive energy's error also has an allowance for the free atoms, which is largest, and partly a guess, for an open d shell. Both errors leave out the RPA's own error.", "The RPA's orbitals, r²SCAN's and not PBEsol's, were chosen here partly because they matched measured energies and volumes slightly better, in tests that may have included this crystal."]}, "notes": ["VASP calculated the energy by the RPA, with exact exchange, on r²SCAN's orbitals, for the structure that r²SCAN+rVV10 relaxed, and moved no atom.", "The error is judged from the changes with the k-mesh and from tests against a second program. The cohesive energy's error also has an allowance for the free atoms, which is largest, and partly a guess, for an open d shell. Both errors leave out the RPA's own error. Between two forms of one formula the elements cancel, which usually leaves an error of 0.01 to 0.025 eV per atom. The calculations went as far as 125 k-points for TlCl."], "structure": {"cell": {"a": 3.794}, "sites": [["Tl", "1a", 0, 0, 0], ["Cl", "1b", 0.5, 0.5, 0.5]], "relaxed_in": "r²SCAN+rVV10", "starting_structure": "a measured one from the Crystallography Open Database"}, "values": {"formation_energy_by_the_RPA_in_eV_per_atom": -1.16, "cohesive_energy_by_the_RPA_in_eV_per_atom": 2.85}, "notes_on_the_results": {"notes": ["Formation energy by the RPA: −1.16 ± 0.03 eV per atom, from hcp Tl (space group P6_3/mmc) and Cl₂ molecules, whose energies were found beforehand. Solid Tl is as r²SCAN+rVV10 relaxed it.", "r²SCAN+rVV10 itself gives a formation energy of −1.214 eV per atom.", "Cohesive energy by the RPA: 2.85 ± 0.06 eV per atom, from free atoms, without zero-point motion. For comparison, it gives 2.22 for hcp Tl and 1.16 for Cl₂ molecules, in eV per atom.", "r²SCAN+rVV10 itself gives a cohesive energy of 3.05 eV per atom. On the same structure as the RPA, exact exchange alone gives 1.6 eV per atom. All of these leave out spin–orbit coupling, which lowers a free atom of Tl, whose shell is open. That alone would make a measured cohesive energy lower, by up to about 0.34 eV per atom."], "on_the_method": {"uncertainty_of_the_calculation": {"formation energy": "0.03 eV per atom", "cohesive energy": "0.06 eV per atom"}}}, "run_times": {"this_calculation": ["Choice of k-meshes: 2 s on 4 vCPUs (AMD EPYC).", "VASP, r²SCAN ground state, 4 runs (2 atoms): from 11 s (4×4×4 k-mesh) to 16 s (12×12×12 k-mesh) on 16 vCPUs, summing to 56 s.", "VASP, RPA@r²SCAN total energy with its ground state (2 atoms, 4×4×4 k-mesh, 400 eV cutoff, all bands, 267 eV response cutoff): 3.7 min on 16 vCPUs (AMD EPYC).", "VASP, EXX@r²SCAN energy with its ground state, 2 runs (2 atoms, 3×3×3 k-mesh): 10 to 11 s each on 16 vCPUs (AMD EPYC).", "VASP, RPA@r²SCAN total energy at reduced cutoffs with its ground state, 2 runs (2 atoms, 320 eV cutoff, bands to 220 eV, 150 eV response cutoff): 72 s (4×4×4 k-mesh) and 2.0 min (5×5×5 k-mesh) on 16 vCPUs.", "Together these used 2.2 vCPU-hours."]}}